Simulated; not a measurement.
{"fragment": "cyclo[CCH2CH2CHCHCH2CH2CH]", "formula": "C8H11", "face": "Ir(211)", "about": "Part of a network of reactions for the thermal atomic layer deposition of Ir on itself. The slab was cut from the crystal at rev-vdW-DF2's lattice (a = 3.859 Å), and is 8.5 Å thick, with its lowest 50% of atoms held. It has (111) terraces three atoms wide, between (100) steps. In rev-vdW-DF2's tests of this slab with Cl, CO and an adatom, a finer k-mesh than the energies' moved an energy of adsorption by up to 0.008 eV (0.4%), a wider cell (where the site was the same) by 0.009 eV (0.5%), and more held layers by 0.02 eV (1.2%), where the percentages are of those energies' mean size.", "method": "Plane-wave PAW DFT. rev-vdW-DF2 made the structures and vibrations, from starts that learned potentials proposed, and r²SCAN+rVV10, optB88-vdW and RPBE are single points on those structures. optB88-vdW is close kin to rev-vdW-DF2, so their agreement shows little, and RPBE has no dispersion, so it binds large fragments too weakly. A star marks what is adsorbed. Each fragment is alone in its cell on a clean face, where a film that grows is crowded and rough. Energies are electronic, with no zero-point energy unless they say so. The slab is Ir72, with its lowest 36 atoms held, in a cell of 1.09 nm² by 25 Å, with a dipole correction. Its k-mesh is 2×2 shifted for structures and 3×3 shifted for energies, which are extrapolated from a Gaussian smearing of 0.2 eV. Each energy had a search for lower electronic states. rev-vdW-DF2's also tested for a magnet, and the other methods have spin only where it found one. Free molecules and solids were relaxed in rev-vdW-DF2 too, in cells and meshes of their own, and each method has one cutoff for them and the slab. Atoms count as bonded within 1.22 times the sum of their covalent radii plus 0.1 Å, and hollows of different stacking aren't told apart. Wavenumbers are with the slab held still, so by the reduced mass the stretch of a bond to one of its atoms is too low, by up to about half where that atom is much the lighter.", "search": "The learned potential PET-MAD relaxed 112 starts, which were made by docking it at random sites. It then tried 96 changes to the lowest. Another learned potential relaxed 144 more starts. DFT relaxed 5 of the proposed structures.", "known_errors": ["Against 9 binding energies of H, O and small molecules on Ru, Rh and Ir, derived from measurements, the mean absolute error was 0.33 eV (29% of the mean size) in rev-vdW-DF2, 0.49 (43%) in r²SCAN+rVV10, 0.33 (29%) in optB88-vdW and 0.29 (25%) in RPBE. In rev-vdW-DF2, all of them were too strong. RPBE's error is mostly that of NH₃ and two alkanes, which it binds too weakly or not at all. In rev-vdW-DF2, 7 differences between them of over 0.2 eV (0.61 on average) were 25% off, and 100% had the right sign. So rev-vdW-DF2 missed our pass mark (0.2 eV and 25%, with differences under 50% off and 85% right in sign). Trends between faces are barely tested. No measured case had a halogen, a precursor or a large ligand, or was on Mo or a compound.", "A random 75 early fragments were searched again, about three times as hard and from another seed. In rev-vdW-DF2 that found a state over 0.1 eV lower (3% of a mean formation energy) in 6 of them, by at most 0.8 eV. The larger ones among them had had about 50 to 65 starts on PET-MAD, where later ones have 112."], "first_starts_that_became_something_else_on_PET-MAD": {"cyclo[CCH2CH2CHCCH2CH2CH]* + H*": 7, "[CH]1[CH2][CH2][CH]2[CH][CH2][CH2][C]12*": 6, "cyclo[CCH2CH2CCHCH2CH2CH]* + H*": 2, "cyclo[CCCH2CH2CHCHCH2CH2]* + H*": 1, "others": 1}, "formation_energy_eV": {"reaction": "8 CH4(g) → cyclo[CCH2CH2CHCHCH2CH2CH]* + 10.5 H2(g)", "rev-vdW-DF2": 5.27, "r²SCAN+rVV10": 5.76, "optB88-vdW": 5.41, "RPBE": 8.14, "range": "2.87 eV, 47% of their mean size (0.49 eV without RPBE)", "signs": "agree"}, "in_rev-vdW-DF2": {"bonded": "C to 2 Ir (×2); C to 1 Ir (×2); H to 1 Ir", "bonds_to_the_slab_Å": {"C1–Ir(s)": [2.0, 2.24], "C2–Ir(s)": [2.26], "C10–Ir(s)": [2.21, 2.24], "H11–Ir(s)": [1.82], "C12–Ir(s)": [2.18]}, "own_bonds_Å": {"C1–C2": 1.42, "C2–C4": 1.52, "C4–C7": 1.54, "C7–C10": 1.52, "C10–H11": 1.21, "C10–C12": 1.45, "C12–C14": 1.52, "C1–C17": 1.52, "C14–C17": 1.55}, "bader_charge_e": -0.17, "bader_charges_e": {"C1": -0.22, "C2": -0.1, "C4": 0.05, "C7": 0.06, "C10": -0.19, "C12": -0.08, "C14": 0.05, "C17": 0.05}, "work_function_eV": {"clean": 5.53, "with_it": 4.25}, "d_band_centre_of_the_bonded_atoms_when_clean_eV": -1.9, "largest_move_of_a_slab_atom_Å": 0.28, "wavenumbers_cm-1": "65 105 134 159 209 223 237 307 330 337 433 469 515 535 660 690 772 798 813 831 851 868 897 928 976 980 1024 1059 1088 1140 1163 1185 1199 1241 1254 1264 1283 1302 1312 1321 1375 1396 1420 1423 1430 1454 1942 2904 2922 2942 2947 2963 2969 2976 2988 2990 3003", "poses_and_their_eV_above_it_on_the_structures_mesh": [["C to 2 Ir (×2); C to 1 Ir (×2); H to 1 Ir", 0.0], ["C to 2 Ir (×2); C to 1 Ir (×2)", 0.01], ["C to 2 Ir (×2); C to 1 Ir (×2); H to 1 Ir", 0.02], ["C to 2 Ir (×2); C to 1 Ir (×2)", 0.22], ["C to 2 Ir (×3); H to 1 Ir; C to 1 Ir", 0.23]], "structure_Å": "C1 0.00 0.00 1.65; C2 1.38 0.34 1.63; H3 1.67 1.17 0.98; C4 2.34 0.08 2.78; H5 3.07 0.90 2.80; H6 1.79 0.12 3.73; C7 3.09 -1.25 2.62; H8 3.39 -1.66 3.61; H9 4.02 -1.08 2.05; C10 2.28 -2.29 1.87; H11 2.89 -3.34 1.84; C12 0.89 -2.58 2.13; H13 0.58 -3.61 1.91; C14 0.10 -1.94 3.27; H15 0.79 -1.74 4.11; H16 -0.63 -2.67 3.64; C17 -0.64 -0.65 2.86; H18 -1.69 -0.89 2.63; H19 -0.66 0.08 3.69; Ir(s) -1.16 0.27 0.05; Ir(s) 1.02 -1.44 0.28; Ir(s) 3.18 -3.22 0.04"}, "run_times": ["a search for a fragment's poses with the learned potential PET-MAD (91 atoms): 522 s on 16 vCPUs (AMD EPYC).", "relaxations with a learned potential, and not DFT (91 atoms): 31 s on one shared H100.", "rev-vdW-DF2 relaxation of a slab, 6 runs (72 to 91 atoms): 37 to 339 s each on 16 vCPUs (AMD EPYC, Intel Xeon).", "rev-vdW-DF2 single point on a slab, with a search for lower electronic states, 3 runs (72 to 91 atoms): 23 to 321 s each on 16 vCPUs (AMD EPYC).", "r²SCAN+rVV10 single point on a slab, with a search for lower electronic states, 2 runs (72 to 91 atoms): 120 to 176 s each on 16 vCPUs (AMD EPYC).", "optB88-vdW single point on a slab, with a search for lower electronic states, 2 runs (72 to 91 atoms): 48 to 56 s each on 16 vCPUs (AMD EPYC).", "RPBE single point on a slab, with a search for lower electronic states, 2 runs (72 to 91 atoms): 37 to 43 s each on 16 vCPUs (AMD EPYC).", "rev-vdW-DF2 force constants of an adsorbate by finite differences in the DFT code, 4 runs (91 atoms): 435 to 3,059 s each on 16 vCPUs (AMD EPYC, Intel Xeon)."]}